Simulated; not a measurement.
{"formula": "Y3PoI7", "space_group": "P3m1", "property": "orbital make-up of the electronic states", "method": {"name": "r²SCAN+rVV10, with Löwdin's projections of the states", "program": "our DFT code", "known_error": "In our tests on 61 crystals, our DFT code and VASP agreed within 0.05 eV on a centre and 1 point on a share nine times in ten, but another choice of orbitals often changes a share by 10 to 60% of itself, and typically moves a centre by 0.1 eV, or by 0.3 for an early metal's d and 0.7 for a metal's p."}, "notes": ["Our DFT code projects the states on free atoms' orbitals, made orthogonal by Löwdin's method, and our own script averages over energy, so counts and shares are approximate.", "A shell's centre is the mean energy of the middle 80% of its filled states, over all its element's atoms, and its marks are the means around their 10% and 90% points. Its count includes its share of the bonds, so a formally empty shell has one too.", "Energies are from the valence-band top, and states are counted down to −17 eV. A shell may have gaps between its marks, so its centre is a mean and needn't be a level. Weight in a distant band can pull a mark far out, and the centre too.", "The shares of the highest filled and the lowest empty state are means over any states that are degenerate with them. Those within 0.3 eV can differ, since a flatter band nearby can outweigh that state.", "The rest of the states lies in shells that aren't named, such as most elements' outer s, or in no orbital, as between the atoms. Most metals' empty p shells aren't projected on, so their neighbours' counts and shares take in part of that weight.", "The d shell of Y is wide enough to take in part of the neighbours' states, so its weight in the filled states can be too high.", "These states are calculated without spin–orbit coupling, which would split I 5p and Po 6p.", "The remaining notes are on the crystal's structure and ground state.", "Nearly all the compounds of Po from which the hull is built are copies of like elements' compounds, so a missing competing phase is likelier than usual.", "Without spin–orbit coupling, the gap in r²SCAN+rVV10 of a compound of Pb, Bi or Po can be far wider than the real one, as it is in PbTe and Bi₂Te₃.", "With spin–orbit coupling a gap in r²SCAN+rVV10 is usually too narrow, so it needn't be nearer the real one than the gap without."], "structure": {"cell": {"a": 8.656, "c": 6.951}, "sites": [["Y", "3d", 0.1614, 0.8386, 0], ["Po", "1a", 0, 0, 0.2683], ["I", "1b", "1/3", "2/3", 0.7365], ["I", "3d", 0.4984, 0.5016, 0.2408], ["I", "3d", 0.8333, 0.1667, 0.7435]], "relaxed_in": "r²SCAN+rVV10", "starting_structure": "a guess, made by putting other elements into another crystal's structure, with its cell estimated from like compounds, by learned potentials and a fit to DFT's volumes"}, "values": {"filled_shells": {"Y 4d": {"electrons_per_atom": 1.8, "centre_eV": null, "lower_mark_eV": null, "upper_mark_eV": -0.4}, "Po 6p": {"electrons_per_atom": 4.5, "centre_eV": -0.61, "lower_mark_eV": -2.3, "upper_mark_eV": -0.1}, "I 5p": {"electrons_per_atom": 5.3, "centre_eV": -1.9, "lower_mark_eV": -3.1, "upper_mark_eV": -0.7}}, "shares_within_0.3_eV_of_the_valence_band_top_percent": {"Po 6p": 48, "I 5p": 36, "Y 4d": 14, "the rest": 3}, "shares_within_0.3_eV_of_the_conduction_band_bottom_percent": {"Y 4d": 85, "I 5p": 6, "Po 6p": 3, "the rest": 6}, "shares_of_the_highest_filled_state_percent": {"I 5p": 52, "Po 6p": 37, "Y 4d": 8, "the rest": 3}, "shares_of_the_lowest_empty_state_percent": {"Y 4d": 88, "I 5p": 5, "Po 6p": 1, "the rest": 6}}, "ground_state": {"method": "r²SCAN+rVV10", "program": "our DFT code", "energy_above_hull_meV_per_atom": 15, "magnetic_order": "none"}, "notes_on_the_results": {"notes": ["Part of Y 4d lies far down, among the s bands, which pull its lower mark down to −9.5 eV, and can pull its centre too, which comes out at −2.41 eV, so neither is given as a value."]}, "run_times": {"this_property": ["Our DFT code, r²SCAN+rVV10 single point with density of states (11 atoms, 4×4×4 k-mesh, 8×8×8 k-mesh for the density of states): 70 s on 16 vCPUs (Intel Xeon)."]}}